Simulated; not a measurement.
{"formula": "ScNbSnC", "space_group": "P6_3mc", "property": "relaxed structure and formation energy", "method": {"name": "r²SCAN", "program": "dft", "known_error": "On alloys and other crystals with few anions or none in our tests, it missed measured formation enthalpies by 0.05 eV per atom and volumes by 1.5% on average. Its competing phases and elements may have used any of our builds. Put on one zero, their energies agreed within 0.13 meV per atom in nine of ten, but about one magnetic run in fifty ended in another state."}, "notes": ["A learned potential took the relaxation's first steps, and DFT finished it. No distortion of lower symmetry was looked for, except any that an order of spins or orbitals brings, so the crystal may be unstable against one.", "The values with spin–orbit coupling rest on a further run, with no atom moved. All the others leave it out.", "The hull is built from a list of measured and predicted phases of these elements, in the same method. Most of those were relaxed by a learned potential and then loosely by DFT, which in a few left the potential's cell as it was.", "In our tests the cohesive energies of 22 transition metals missed by 0.4 eV per atom on average, and a compound carries its elements' errors in proportion.", "The states at the Fermi level are averaged over about 0.1 eV.", "Our list of phases has no other structure of this formula, so none was compared.", "r²SCAN puts grey tin, the reference for Sn, about 0.1 eV per atom too far below white tin, the metal (against the real difference in Mehl et al., arXiv:2010.07168). So a metal's formation energy can be about 0.1 eV too high for each Sn atom, as our fit to measured intermetallics also finds, with a wide scatter. That changes its energy above the hull only where elemental Sn is a competing phase."], "structure": {"cell": {"a": 3.26, "c": 14.464}, "sites": [["Sc", "2b", "1/3", "2/3", 0], ["Nb", "2b", "1/3", "2/3", 0.3326], ["Sn", "2b", "1/3", "2/3", 0.6715], ["C", "2a", 0, 0, 0.4131]], "relaxed_in": "r²SCAN", "before_relaxation": {"source": "a calculated one from the Open Quantum Materials Database", "space_group": "P6_3mc", "cell": {"a": 3.268, "c": 14.527}, "sites": [["Sc", "2b", "1/3", "2/3", 0], ["Nb", "2b", "1/3", "2/3", 0.3328], ["Sn", "2b", "1/3", "2/3", 0.6714], ["C", "2a", 0, 0, 0.4137]]}}, "values": {"formation_energy_eV_per_atom": -0.68, "energy_above_hull_meV_per_atom": 17, "cohesive_energy_eV_per_atom": 6.01, "band_gap_eV": 0.0, "states_at_fermi_level_per_eV_per_atom": 0.41, "unenhanced_sommerfeld_coefficient_mJ_per_K2_per_mol_of_atoms": 0.97, "density_g_per_cm3": 6.7, "volume_Å3_per_atom": 16.64, "magnetic_order": "none", "formation_energy_with_spin_orbit_eV_per_atom": -0.68, "band_gap_with_spin_orbit_eV": 0.0, "states_at_fermi_level_with_spin_orbit_per_eV_per_atom": 0.41, "dimensions_of_bonding": 3, "is_polar": true, "nearest_neighbours_Å": {"Nb–C": 2.21, "Sc–C": 2.26, "Nb–Sn": 2.99}, "neighbours": {"Sc": "3 C at 2.26 Å, 3 Nb at 3.07 Å, 3 Sn at 3.11 Å and 6 Sc at 3.26 Å", "Nb": "3 C at 2.21 Å, 3 Sn at 2.99 Å, 3 Sc at 3.07 Å and 6 Nb at 3.26 Å", "Sn": "3 Nb at 2.99 Å, 3 Sc at 3.11 Å and 6 Sn at 3.26 Å [anticuboctahedron]", "C": "3 Nb at 2.21 Å and 3 Sc at 2.26 Å [CNb₃Sc₃ octahedron, angles 86 to 95°]"}, "lowest_mixture_of_other_formulas": [{"formula": "Sc4Nb2Sn3C3", "space_group": "C2/c", "share_of_atoms": 0.375, "formation_energy_eV_per_atom": -0.752, "structure_is_from": "OQMD"}, {"formula": "Nb6C5", "space_group": "C2/m", "share_of_atoms": 0.344, "formation_energy_eV_per_atom": -0.699, "structure_is_from": "the Materials Project"}, {"formula": "ScSn", "space_group": "I4_1/amd", "share_of_atoms": 0.188, "formation_energy_eV_per_atom": -0.695, "structure_is_by_analogy": true}, {"formula": "ScSn2", "space_group": "I4_1/amd", "share_of_atoms": 0.094, "formation_energy_eV_per_atom": -0.473, "structure_is_from": "the Materials Project"}], "energy_above_that_mixture_meV_per_atom": 17}, "notes_on_the_results": {"notes": ["Through its 3 C, Sc shares edges with 3 Nb, and corners with 6 Sc (Sc–C–Sc 92°) and 3 Nb. Through its 3 C, Nb shares edges with 3 Sc, and corners with 3 Sc and 6 Nb (Nb–C–Nb 95°). That count leaves out Sn.", "The formation energy is relative to hcp Sc (ferromagnetic in r²SCAN, unlike the real metal; the moments lower that metal by about 40 meV per Sc atom), bcc Nb, grey Sn and graphite.", "The relaxed crystal is itself among the listed phases, one from OQMD.", "No lower state came from starting with parallel or opposed spins."]}, "run_times": {"relaxation_and_ground_state": ["The learned potential PET-MAD, first guess at the structure, which DFT may not use (8 atoms): 13 s on 4 vCPUs (Intel Xeon).", "r²SCAN single point, 8 runs (8 atoms): from 12 s (363 k-points, light settings) to 22 s (363 k-points, spin-polarised, light settings) on 4 vCPUs (AMD EPYC), summing to 2.3 min.", "r²SCAN single point, 3 runs (spin-polarised, light settings): from 16 s (16 atoms, 216 k-points) to 41 s (32 atoms, 108 k-points) on 16 vCPUs (AMD EPYC), summing to 78 s.", "r²SCAN relaxation (8 atoms, 432 k-points, 5 steps): 24 s on 4 vCPUs (AMD EPYC).", "r²SCAN relaxation (8 atoms, 900 k-points, 4 steps): 10 s on 16 vCPUs (AMD EPYC).", "r²SCAN single point with band energies (8 atoms, 432 k-points, bands at 150 k-points): 28 s on 4 vCPUs (AMD EPYC).", "r²SCAN single point with density of states (8 atoms, 162 k-points, 1,296-point k-mesh for the density of states): 20 s on 4 vCPUs (AMD EPYC).", "r²SCAN+SOC single point with density of states (8 atoms, 162 k-points, 1,296-point k-mesh for the density of states): 16 s on 16 vCPUs (AMD EPYC).", "Together these used 42 vCPU-minutes."]}}